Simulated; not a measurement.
{"formula": "Ba2InGaO5", "space_group": "Imma", "property": "point defect", "of": {"defect": "Co on Ga's site"}, "method": {"name": "r²SCAN supercell at one k-point, searched from several starting structures in PBEsol, relaxed in VASP, given its energies by single points in our DFT code, corrected for its size, and set against HSE06's band edges", "program": "VASP 6.6.1 for the supercells' structures, with our DFT code for their energies, our DFT code for the band edges and the permittivity, and pydefect 0.10.1 for the correction", "known_error": "Twenty-nine levels of Ti to Cu, nearly all in tetrahedral semiconductors, were 0.2 eV from measured ones on average, but both in gaps of over 3.5 eV were 0.8 too high; formation energies were 0.5 eV off for Schottky and Frenkel pairs, nearly all in halides, and a like calculation of neutral oxygen vacancies was 0.8 eV off. All those tests but the oxygen vacancies' had VASP's energies for the supercells, and not our DFT code's. The cells weren't relaxed again in our DFT code, which would usually change the energies only slightly. A capture's relaxation and emission peak are more sensitive to that."}, "notes": ["Charges from +2 to −2 were calculated, in a supercell of 90 atoms whose images lie 12.2 Å apart. There, at one mean-value k-point, away from Γ, VASP relaxed 26 defect structures with PBEsol, and then, with r²SCAN, the best at each charge that the defect held. A relaxation stops, often at its first step in the second functional, once it is predicted to gain under 4 meV more in the first or 8 meV in the second, and that gain is counted. One that runs out of steps may have up to 50 meV left. The size correction (after Kumagai and Oba) uses a static permittivity of 14.2 to 20.0 by axis.", "Where Co has a partly filled d or f shell, its levels are less sure, since r²SCAN misplaces such a shell.", "An electron that might trap itself beside it wasn't sought. Only the nearest neighbours are listed, so longer bonds may be left out. HSE06 often makes so wide a gap too narrow, by a few tenths of an eV or, in the widest, by over 2 eV, so levels may lie further from one edge or both than is given, and one just inside the true gap may be missed. The edges' error also passes into the formation energies of charged states, and of those with a shallow or localised carrier.", "The remaining notes are on the crystal's structure and ground state.", "The gap of an oxide of Zn, Cd, In or tetravalent Sn in r²SCAN is often half the real one."], "caution": "Some of these results are doubtful; see the notes after them.", "structure": {"cell": {"a": 5.939, "b": 15.535, "c": 6.136}, "sites": [["Ba", "8h", 0, 0.1191, 0.5057], ["In", "4a", 0, 0, 0], ["Ga", "4e", 0, 0.25, 0.0651], ["O", "4c", 0.25, 0.25, 0.25], ["O", "8g", 0.25, 0.0113, 0.25], ["O", "8h", 0, 0.1459, 0.9296]], "relaxed_in": "r²SCAN", "starting_structure": "a calculated one from the Materials Project"}, "values": {"host_band_gap_eV": 2.91, "stable_charges": [1, 0, -1], "transition_levels": [{"charges": "+1/0", "above_valence_band_eV": 0.81, "below_conduction_band_eV": 2.1}, {"charges": "0/-1", "above_valence_band_eV": 2.24, "below_conduction_band_eV": 0.67}], "formation_energy_with_fermi_level_at_valence_band_top_eV": {"+1": -0.71, "0": 0.1, "-1": 2.34}, "formation_energy_with_fermi_level_in_mid_gap_eV": 0.1, "growth_for_these_energies": {"favours_the_defect": "most", "chemical_potentials_from_elements_at_0_K_eV": {"Co": 0.0, "Ga": -2.14}, "in_equilibrium_with": ["solid Ba₂CoInO₅ from our own calculations"]}, "unpaired_electrons": {"+1": 5, "0": 4, "-1": 3}, "capture_of_a_carrier": {"charge_before": 1, "captures": "electron", "zero_phonon_line_eV": 2.1, "relaxation_energy_eV": 0.86, "mean_phonon_energy_meV": 65, "huang_rhys_factor": 13.1, "classical_barrier_to_nonradiative_capture_eV": 0.44, "emission_peak_if_radiative_eV": 1.24, "emission_width_at_300_K_eV": 0.61}}, "ground_state": {"method": "r²SCAN", "program": "our DFT code", "energy_above_hull_meV_per_atom": 0, "magnetic_order": "none"}, "notes_on_the_results": {"notes": ["Aligned by the mean electrostatic potential, HSE06's valence-band top lies 0.60 eV below r²SCAN's, and its conduction-band bottom 0.23 eV above r²SCAN's, whose gap is 2.08 eV with the supercell's settings. Unless it is said below, a deep level stays put while those edges move, so its depth changes by that edge's shift.", "The formation energies and levels are from single points in our DFT code with r²SCAN, at the same k-point, on the structures that VASP relaxed: the perfect cell's and the defect's at charges of +1, 0, −1 and −2. The elements' energies are our DFT code's too, as the chemical potentials are. The structures, the spins, the orbitals that decide which states count and the relaxation that follows a capture are VASP's. So are r²SCAN's own gap and band edges above. Any other structure's energy is VASP's, plus the two codes' difference at the nearest of those charges.", "At a charge of 0, with four unpaired electrons and 75% of the atoms' spin on one Co, it has 4 O at 1.79 to 1.93 Å, where Ga had 4 O at 1.82 to 1.87 Å. At a charge of −1, with three unpaired electrons and 87% of the atoms' spin on one Co, it has 4 O at 1.90 to 1.99 Å, where Ga had 4 O at 1.82 to 1.87 Å. At a charge of +1, with five unpaired electrons and 65% of the atoms' spin on one Co, it has 4 O at 1.77 to 1.82 Å, where Ga had 4 O at 1.82 to 1.87 Å.", "At a charge of +1 the defect can capture an electron from the conduction-band bottom, which frees 2.10 eV. The atoms then move, by 2.5 amu^½ Å in mass-weighted distance, and give 0.86 eV to phonons, so the emission peaks at 1.24 eV. Of that relaxation, 0.34 eV is the correction for the cell's size, mostly for the ions' polarisation beyond it. The motion and its forces are only those within the cell. By the forces that set off that motion, the phonons' mean energy is 65 meV, and so the Huang–Rhys factor is 13. That makes the band 0.56 eV wide at half its height in the cold, and 0.61 eV at 300 K. The two states' parabolas cross 0.44 eV up, which is the classical barrier to capture without light. Any error in HSE06's gap passes into these energies. Stiff modes rule the phonons' mean energy, so the Huang–Rhys factor is a lower bound. This isn't the light of a transition within Co's own d or f shells, which wasn't calculated. In our tests in GaN, this method's emission peaks were 0.15 to 0.9 eV too low.", "With the Fermi level at the valence-band top, the formation energy is 7.50 eV at a charge of −2. By these runs that charge is never stable, and in a larger cell the defect may not keep it.", "O₂ is taken as no richer than at 1000 K and 1 bar, and all else is at 0 K. With the Fermi level less than 0.71 eV above the valence-band top, or less than 0.57 eV below the conduction-band bottom, its energy is below zero, so it would form until it had pushed the Fermi level back.", "The remaining notes are on the crystal's structure and ground state.", "The crystal's relaxation began in space group Ima2 with 18 atoms in the primitive cell, and ended within 0.03 Å of the higher symmetry of space group Imma."]}, "run_times": {"this_property": ["Our DFT code, r²SCAN single point, 7 runs: from 20 s (18 atoms, 32 k-points) to 2.9 min (90 atoms, 1 k-point, spin-polarised, charged cell) on 4 vCPUs, summing to 12 min.", "Our DFT code, HSE06 single point (18 atoms, 32 k-points): 62 s on 16 vCPUs (AMD EPYC).", "Our DFT code, r²SCAN single point with band energies (18 atoms, 64 k-points, bands at 4 k-points): 27 s on 4 vCPUs (AMD EPYC).", "Our DFT code, r²SCAN DFPT Γ-point phonons, permittivity and Born charges with their ground state (18 atoms, 64 k-points, further k-points of its own for the field's response): 2.1 min on 16 vCPUs (Intel Xeon).", "pydefect, finite-size charge corrections, 27 runs: 2 to 4 s each on 4 vCPUs (AMD EPYC), summing to 74 s.", "Its runs, timed or not, include those on the perfect crystal, and any on an element, but not those behind its hull of competing phases."]}}